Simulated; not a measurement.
{"formula": "KYCrCl6", "space_group": "C2/c", "property": "relaxed structure and formation energy", "method": {"name": "r²SCAN+U+rVV10 (U = 1 eV on Cr)", "program": "dft", "known_error": "On oxides and halides with a U in our tests, it missed measured formation enthalpies by 0.03 eV per atom and volumes by 2% on average. Its competing phases and elements may have used any of our builds. Put on one zero, their energies agreed within 0.13 meV per atom in nine of ten, but about one magnetic run in fifty ended in another state."}, "notes": ["A learned potential took the relaxation's first steps, and DFT finished it. No distortion of lower symmetry was looked for, except any that an order of spins or orbitals brings, so the crystal may be unstable against one.", "The hull is built from a list of measured and predicted phases of these elements, in the same method. Most of those were relaxed by a learned potential and then loosely by DFT, which in a few left the potential's cell as it was.", "The energies of the metals with a U, and of O₂, F₂ and Cl₂, each have a shift that is fitted to measured formation enthalpies.", "A label such as Cl1 counts that element's sites, in the structure's order.", "The formation energy is relative to bcc K, hcp Y (ferromagnetic in r²SCAN+rVV10, unlike the real metal; the moments lower that metal by about 40 meV per Y atom), Cr's fitted energy and Cl₂'s fitted energy.", "Our list of phases has no other structure of this formula, so none was compared.", "In our tests on five chlorides and bromides, the gap in r²SCAN with a U was up to 1.5 eV too narrow.", "r²SCAN+U+rVV10 can choose the wrong magnetic order, or give one to a crystal that really has none.", "With a U, an order of the d orbitals can distort a crystal far more than it really does."], "caution": "Some of these results are doubtful; see the notes after them.", "values": {"formation_energy_eV_per_atom": -2.111, "energy_above_hull_meV_per_atom": 33, "band_gap_eV": 1.59, "gap_is_direct": false, "least_direct_gap_eV": 1.63, "density_g_per_cm3": 2.53, "volume_Å3_per_atom": 28.69, "magnetic_order": "ferromagnetic", "kind_of_order_is_decided_in_this_method": false, "net_moment_μB_per_formula_unit": 4.0, "dimensions_of_bonding": 3, "is_polar": false, "nearest_neighbours_Å": {"Cr–Cl": 2.41, "Y–Cl": 2.58, "K–Cl": 3.06}, "neighbours": {"K": "6 Cl (2 at 3.06, 2 at 3.10 and 2 at 3.11 Å) [KCl₆ octahedron, angles 84 to 96°]", "Y": "6 Cl (2 at 2.58 and 4 at 2.67 Å) [YCl₆ octahedron, angles 78 to 102°]", "Cr": "6 Cl (2 at 2.41, 2 at 2.43 and 2 at 2.76 Å) [CrCl₆ octahedron, uneven bonds, angles 84 to 97°]", "Cl1": "1 Cr at 2.41 Å, 1 Y at 2.67 Å and 1 K at 3.10 Å", "Cl2": "1 Cr at 2.43 Å, 1 Y at 2.67 Å and 1 K at 3.11 Å", "Cl3": "1 Y at 2.58 Å, 1 Cr at 2.76 Å and 1 K at 3.06 Å"}, "shortest_distances_of_other_pairs_Å": {"Y–Cr": 3.82}, "lowest_mixture_of_other_formulas": [{"formula": "KY2Cl7", "space_group": "P2_1/c", "share_of_atoms": 0.37, "formation_energy_eV_per_atom": -2.575, "structure_is_from": "the Materials Project"}, {"formula": "CrCl2", "space_group": "Pnnm", "share_of_atoms": 0.333, "formation_energy_eV_per_atom": -1.346, "structure_is_from": "the Materials Project"}, {"formula": "K2YCl5", "space_group": "Pnma", "share_of_atoms": 0.296, "formation_energy_eV_per_atom": -2.502, "structure_is_from": "the Materials Project"}], "energy_above_that_mixture_meV_per_atom": 33}, "structure": {"cell": {"a": 6.854, "b": 11.263, "c": 13.393, "beta": 92.72}, "sites": [["K", "4a", 0, 0, 0], ["Y", "4e", 0, 0.3332, 0.25], ["Cr", "4e", 0, 0.6728, 0.25], ["Cl", "8f", 0.1287, 0.4816, 0.8595], ["Cl", "8f", 0.1742, 0.1785, 0.8515], ["Cl", "8f", 0.1844, 0.1888, 0.3701]], "relaxed_in": "r²SCAN+U+rVV10 (U = 1 eV on Cr)", "before_relaxation": {"source": "a calculated one from the Alexandria database", "space_group": "P-31c", "cell": {"a": 6.735, "c": 13.967}, "sites": [["K", "2b", 0, 0, 0], ["Y", "2c", "1/3", "2/3", 0.25], ["Cr", "2d", "2/3", "1/3", 0.25], ["Cl", "12i", 0.0149, 0.3773, 0.6445]]}}, "notes_on_the_results": {"notes": ["The lowest orders that were compared lie within 1 meV per magnetic atom of each other, so in this method the crystal would order only below about 10 K, if at all, unless other pairs of spins couple more strongly.", "The crystal's relaxation began in space group P-31c with 18 atoms in the primitive cell, and didn't keep that symmetry.", "Through its 6 Cl, Y shares edges with 3 Cr. Through its 6 Cl, Cr shares edges with 3 Y. That count leaves out K.", "The magnetic order is undecided, since the lowest states are too close to rank with confidence.", "Occupations of the d shells' natural orbitals, out of 1 for each spin, with U = 1 eV on Cr: Cr, majority 0.99 × 3, 0.98, 0.26 and minority 0.16, 0.09, 0.05, 0.04 × 2.", "The electrons with a U may settle in several states, and this is the lowest that a search found in this cell. The orbitals with a U have less symmetry than the starting structure, and the atoms were free to follow.", "The band gap is indirect, from Γ to the zone-boundary point k = (0, 1, 0). Both edges of the gap belong to the majority spin. The least direct gap within one spin lies at the zone-boundary point k = (0, 1, 0). Here k is in the reciprocal axes of the conventional cell."]}, "run_times": {"relaxation_and_ground_state": ["The learned potential PET-OMat, first guess at the structure, which DFT may not use (18 atoms): 9 s on 4 vCPUs (AMD EPYC).", "r²SCAN+U+rVV10 single point (18 atoms, 32 k-points, spin-polarised): 2.3 min on 4 vCPUs (Intel Xeon).", "r²SCAN+U+rVV10 search for the lowest filling of the orbitals, 3 runs (18 atoms, spin-polarised, light settings): from 50 s (9 k-points) to 13 min (12 k-points) on 4 vCPUs (Intel Xeon), summing to 17 min.", "r²SCAN+U+rVV10 single point, 7 runs (18 atoms, spin-polarised): from 22 s (12 k-points, light settings) to 1.8 min (32 k-points) on 4 vCPUs (Intel Xeon), summing to 7.6 min.", "r²SCAN+U+rVV10 single point, 16 runs (spin-polarised): from 8 s (18 atoms, 24 k-points) to 59 s (18 atoms, 96 k-points) on 16 vCPUs, summing to 6.2 min.", "r²SCAN+U+rVV10 relaxation, 2 runs (18 atoms, spin-polarised, 7 steps): 24 s (24 k-points) and 44 s (48 k-points) on 16 vCPUs (Intel Xeon).", "r²SCAN+U+rVV10 single point with band energies, 2 runs (18 atoms, 96 k-points, spin-polarised): 35 s (bands at 41 k-points) and 41 s (bands at 50 k-points) on 16 vCPUs (Intel Xeon).", "Together these used 4.1 vCPU-hours."]}}